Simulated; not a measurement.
{"step": "SiN(CH3)2* → N(CH3)2* + Si*", "face": "W(110)", "about": "Part of a network of reactions for the thermal atomic layer deposition of W on itself. The slab was cut from the crystal at rev-vdW-DF2's lattice (a = 3.172 Å), and is 6.7 Å thick, with its lowest 50% of atoms held. In rev-vdW-DF2's tests of this slab with Cl, CO and an adatom, a finer k-mesh than the energies' moved an energy of adsorption by up to 0.04 eV (2.1%), a wider cell (where the site was the same) by 0.010 eV (0.5%), and more held layers by 0.02 eV (0.8%), where the percentages are of those energies' mean size.", "method": "Plane-wave PAW DFT in our DFT code. rev-vdW-DF2 made the structures and vibrations, from starts that learned potentials proposed, and r²SCAN+rVV10, optB88-vdW and RPBE are single points on those structures. optB88-vdW is close kin to rev-vdW-DF2, so their agreement shows little, and RPBE has no dispersion, so it binds large fragments too weakly. A star marks what is adsorbed. Each fragment is alone in its cell on a clean face, where a film that grows is crowded and rough. Energies are electronic, with no zero-point energy unless they say so. The slab is W64, with its lowest 32 atoms held, in a cell of 1.14 nm² by 25 Å, with a dipole correction. Its k-mesh is 3×3 for structures and 3×3 for energies, which are extrapolated from a Gaussian smearing of 0.2 eV. Each energy had a search for lower electronic states. rev-vdW-DF2's also tested for a magnet, and the other methods have spin only where it found one. Wavenumbers are with the slab held still, so by the reduced mass the stretch of a bond to one of its atoms is too low, by up to about half where that atom is much the lighter. Reactants and products are each at their lowest found, and apart, from runs that aren't among those timed here. Atoms count as bonded within 1.22 times the sum of their covalent radii plus 0.1 Å, and hollows of different stacking aren't told apart.", "search": "The learned potential PET-MAD began 18 scans and 40 guesses with the bonds half made, and refined the lowest, which it also tried at 24 other places. Another learned potential climbed from 32 copies of the lowest tops. DFT tried 1 of the lowest paths, and a lower one may exist. Moves between sites and conformers are taken to be faster than the step. One calculator jumped between all these structures, which is the likely cause of any warning on its trajectory's energy.", "known_errors": ["Against 15 barriers of small molecules on Ru, Rh, Ir and NiAl, derived from measurements (three are those of functionals that match molecular beams, one of them RPBE), the mean absolute error was 0.41 eV (46% of the mean size) in rev-vdW-DF2, 0.50 (55%) in r²SCAN+rVV10, 0.35 (39%) in optB88-vdW and 0.16 (18%) in RPBE. On average rev-vdW-DF2 put the 7 from the gas 0.56 eV (77%) too low, the 5 splittings on the surface 0.29 eV (31%) too low and the 3 recombinations 0.28 eV (22%) too high. In rev-vdW-DF2, 29 differences between them of over 0.2 eV (0.87 on average) were 58% off, and 86% had the right sign. So rev-vdW-DF2 missed our pass mark (0.2 eV and 25%, with differences under 50% off and 85% right in sign). RPBE met it. Trends between faces are barely tested. No measured case had a halogen, a precursor or a large ligand, or was on Mo or a silicide.", "A random 162 steps were searched again on PET-MAD alone, about three times as hard and from another seed. In rev-vdW-DF2 its top was over 0.1 eV lower (about 14% of a typical barrier) in 24, and that much higher in 11. Only 10 of the lower ones were converged saddles that lead to the products, and those were at most 0.5 eV lower.", "As a test of the program alone, VASP made r²SCAN+rVV10 single points on the same structures for 1099 steps of smaller fragments without spin. Its barriers differed from our DFT code's by a mean 0.004 eV (0.6% of their mean size), and by at most 0.03."], "outcome": "The top is a saddle that was converged on DFT's forces, with a negative curvature along its mode. DFT relaxations from its two sides gave the structures before and after it. Those could stop at 0.05 eV/Å, so either may be a shelf and no true minimum.", "top_above_the_reactants_eV": {"rev-vdW-DF2": 0.45, "r²SCAN+rVV10": 0.56, "optB88-vdW": 0.46, "RPBE": 0.92, "range": "0.47 eV, 79% of their mean size (0.11 eV without RPBE)"}, "reaction_energy_eV": {"rev-vdW-DF2": -0.35, "r²SCAN+rVV10": -0.37, "optB88-vdW": -0.31, "RPBE": 0.22, "range": "0.59 eV, 189% of their mean size (0.06 eV without RPBE)", "signs": "differ, but only by RPBE's"}, "rates": {"about": "By transition-state theory, at kT/h over the highest in free energy of the top and the two sides, with no tunnelling, diffusion or count of equivalent paths. Where two fragments meet, a constant is per site, and is to be multiplied by both coverages. The adsorbate's atoms vibrate harmonically on a rigid slab, with imaginary modes and those under 50 cm⁻¹ raised to that, which understates the entropy of what is loosely bound.", "°C": [200, 300, 400], "forward": {"rev-vdW-DF2_zero_point_change_to_the_top_eV": -0.05, "rev-vdW-DF2_prefactor_over_the_top_at_300_°C_per_s": "6.8e+11", "log10_rate_constant_per_s": {"rev-vdW-DF2": [7.6, 8.3, 8.9], "r²SCAN+rVV10": [6.3, 7.3, 8.0], "optB88-vdW": [7.5, 8.2, 8.8], "RPBE": [2.5, 4.1, 5.3], "range": [5.1, 4.2, 3.6], "range_without_RPBE": [1.3, 1.0, 0.9]}}, "backward": {"rev-vdW-DF2_zero_point_change_to_the_top_eV": 0.0, "rev-vdW-DF2_prefactor_over_the_top_at_300_°C_per_s": "1.3e+13", "log10_rate_constant_per_s": {"rev-vdW-DF2": [4.7, 6.2, 7.2], "r²SCAN+rVV10": [3.1, 4.9, 6.2], "optB88-vdW": [5.0, 6.4, 7.4], "RPBE": [5.7, 7.0, 7.9], "range": [2.6, 2.1, 1.7], "range_without_RPBE": [1.9, 1.5, 1.2]}}}, "in_rev-vdW-DF2": {"apart": {"SiN(CH3)2*": "Si to 4 W", "N(CH3)2*": "N to 2 W", "Si*": "Si to 4 W"}, "along_the_path": {"before": {"eV_against_the_top_on_the_structures_mesh": -0.39, "parting_N5–Si10_Å": 1.87, "bonded": "N to 1 W; Si to 4 W"}, "top": {"eV_against_the_top_on_the_structures_mesh": 0.0, "parting_N5–Si10_Å": 2.65, "bonded": "N to 1 W; Si to 4 W"}, "after": {"eV_against_the_top_on_the_structures_mesh": -0.84, "parting_N5–Si10_Å": 3.6, "bonded": "N to 2 W; Si to 4 W"}}, "at_the_top": {"bonds_to_the_slab_Å": {"N5–W(s)": [2.05], "Si10–W(s)": [2.47, 2.47, 2.81, 2.84]}, "own_bonds_Å": {"C1–N5": 1.46, "N5–C6": 1.46}, "bader_charge_e": -0.53, "bader_charges_e": {"C1": 0.31, "N5": -1.07, "C6": 0.31, "Si10": -0.13}, "work_function_eV": {"clean": 5.02, "with_it": 4.47}, "d_band_centre_of_the_bonded_atoms_when_clean_eV": 0.0, "largest_move_of_a_slab_atom_Å": 0.25, "wavenumbers_cm-1": "105i 56 95 111 172 190 249 273 279 300 316 528 909 1000 1042 1087 1108 1184 1364 1382 1393 1413 1415 1431 2861 2864 2923 2926 2969 2974", "structure_Å": "C1 0.00 0.00 3.08; H2 -0.86 -0.49 2.61; H3 0.81 -0.75 3.18; H4 -0.29 0.33 4.09; N5 0.45 1.14 2.27; C6 1.36 1.96 3.07; H7 2.34 1.46 3.18; H8 0.95 2.13 4.08; H9 1.52 2.94 2.59; Si10 -1.69 2.64 1.84; W(s) 0.20 1.30 0.25; W(s) -2.60 1.25 0.01; W(s) -3.48 3.90 0.03; W(s) -0.69 3.96 0.01"}}, "run_times": ["a search for a fragment's poses with the learned potential PET-MAD (74 atoms): 285 s on 16 vCPUs (AMD EPYC).", "a search for a step's saddles with the learned potential PET-MAD (74 atoms): 639 s on 16 vCPUs (Intel Xeon).", "rev-vdW-DF2 search for a saddle and its ends in our DFT code, with the learned potential PET-MAD choosing the steps (74 atoms): 719 s on 16 vCPUs (AMD EPYC).", "rev-vdW-DF2 relaxation of a slab in our DFT code (64 atoms): 78 s on 16 vCPUs (Intel Xeon).", "rev-vdW-DF2 single point on a slab in our DFT code, with a search for lower electronic states, 3 runs (64 to 74 atoms): 122 to 322 s each on 16 vCPUs (AMD EPYC, Intel Xeon).", "r²SCAN+rVV10 single point on a slab in our DFT code, with a search for lower electronic states, 2 runs (64 to 74 atoms): 151 to 191 s each on 16 vCPUs (AMD EPYC).", "optB88-vdW single point on a slab in our DFT code, with a search for lower electronic states, 2 runs (64 to 74 atoms): 45 to 83 s each on 16 vCPUs (AMD EPYC).", "RPBE single point on a slab in our DFT code, with a search for lower electronic states, 2 runs (64 to 74 atoms): 29 to 52 s each on 16 vCPUs (AMD EPYC).", "searches for saddles and their ends with a learned potential, and not DFT (74 atoms): 17 s on one shared H100.", "rev-vdW-DF2 force constants of an adsorbate by finite differences in our DFT code, 2 runs (74 atoms): 959 to 3,442 s each on 16 vCPUs (AMD EPYC, Intel Xeon)."]}